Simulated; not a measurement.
{"formula": "Pb2ScTaO6", "space_group": "Fm-3m", "property": "refractive index and optical absorption", "method": {"name": "r²SCAN by independent particles, moved to HSE06's gap, without excitons, local fields, phonons or spin–orbit coupling", "program": "dft", "known_error": "In our tests on 54 crystals with direct gaps over 1.2 eV, it missed the refractive index measured below the gap by 3% on average, while Abbe numbers were about a quarter too high, and absorption near the edge was often only half the measured."}, "notes": ["The onsets share the error of HSE06's gap. In our tests on 25 oxides of early transition metals to which it gave 2 to 4 eV, HSE06 missed the measured gap, mostly an edge of absorption, by 0.4 eV on average, and was usually too wide.", "The remaining notes are on the crystal's structure and ground state.", "A real form can lie above another if it is made at high pressure or temperature. DFT can also misrank two forms, as r²SCAN puts rutile above anatase, and hcp Co above bcc.", "In a wide-gap oxide of Ti, V, Nb, Ta, Mo or W, the gap in r²SCAN is typically 0 to 15% below the measured edge of absorption, by our tests.", "With spin–orbit coupling a gap in r²SCAN is usually too narrow, so it needn't be nearer the real one than the gap without."], "caution": "Some of these results are doubtful; see the notes after them.", "values": {"refractive_index_at_long_wavelengths": 2.42, "electronic_permittivity": 5.87, "refractive_index_at_589_nm": 2.52, "abbe_number": 19, "onset_of_direct_absorption_at_1_per_μm_eV": 3.67, "onset_above_band_gap_eV": 0.02, "onset_of_direct_absorption_at_10_per_μm_eV": 4.4, "direct_absorption_at_589_nm_per_μm": 0, "efficiency_of_an_ideal_solar_cell_0.5_μm_thick_by_direct_absorption_percent": 0.6}, "measured": ["Measured on Pb2ScTaO6 (perovskite): refractive index 2.443 (single crystal, at 700 nm, prism critical angle).", "Measured on Pb2ScTaO6 (perovskite): refractive index 2.471 (single crystal, at 633 nm, prism critical angle)."], "structure": {"cell": {"a": 8.132}, "sites": [["Pb", "8c", 0.25, 0.25, 0.25], ["Sc", "4a", 0, 0, 0], ["Ta", "4b", 0.5, 0.5, 0.5], ["O", "24e", 0.2563, 0, 0]], "relaxed_in": "r²SCAN", "starting_structure": "a calculated one from the Materials Project"}, "ground_state": {"method": "r²SCAN", "program": "dft", "energy_above_hull_meV_per_atom": 37, "magnetic_order": "none"}, "notes_on_the_results": {"notes": ["Every transition is moved up by 0.58 eV, which makes the least direct gap 3.65 eV, as in HSE06. That is also its band gap.", "The transition across r²SCAN's least direct gap, at X, is allowed: its Kane energy 2|p|²/m is 3.74 eV, as a mean over polarisations.", "Up to 11 eV, the mean ε₂, smoothed, has peaks of 12 at 5.5 eV, 11 at 7.6 eV and 5.1 at 8.7 eV.", "Spin–orbit coupling, which is left out, narrows the least direct gap by 0.39 eV, and may move the onsets by as much.", "The remaining notes are on the crystal's structure and ground state.", "Another structure of this formula, one from our own calculations in space group R3, lies 25 meV per atom below the crystal."]}, "run_times": {"this_property": ["HSE06 single point (10 atoms, 4×4×4 k-mesh): 10 s on 16 vCPUs (Intel Xeon).", "r²SCAN single point with independent-particle optics, 2 runs (10 atoms, 5×5×5 k-mesh): 8 s (1 k-point for the optics, 27 empty bands) and 36 s (40 empty bands) on 4 vCPUs (AMD EPYC).", "Together these used 5.6 vCPU-minutes."]}}